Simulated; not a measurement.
{"formula": "K3Mn2Br2Cl5", "space_group": "I4/mmm", "property": "Bader charges", "method": {"name": "r²SCAN+U+rVV10 (U = 1.7 eV on Mn), with Bader's analysis of the density", "program": "our DFT code", "known_error": "In our tests on over 100 crystals, our DFT code's and VASP's mean charges of an element differed by 0.01 e in the median, and by about 0.3 e at most, in perchlorates, where our DFT code's match a calculation with all the electrons."}, "notes": ["A Bader charge is not an oxidation state: in a salt it's usually smaller, and in an alloy it also counts how the atoms share the space.", "Our own script averages the atoms' charges, and gives any maximum of the density on a bond between two like atoms of a non-metal or metalloid to those atoms.", "The remaining notes are on the crystal's structure and ground state.", "In our tests on five chlorides and bromides, the gap in r²SCAN with a U was up to 1.5 eV too narrow.", "r²SCAN+U+rVV10 can choose the wrong magnetic order, or give one to a crystal that really has none."], "values": {"mean_charges_e": {"K": 0.88, "Mn": 1.44, "Br": -0.78, "Cl": -0.79}, "mean_basin_volumes_Å3": {"K": 22.2, "Mn": 11.0, "Br": 45.0, "Cl": 29.4}}, "structure": {"cell": {"a": 5, "c": 26.143}, "sites": [["K", "2a", 0, 0, 0], ["K", "4e", 0, 0, 0.1773], ["Mn", "4e", 0, 0, 0.4025], ["Br", "4e", 0, 0, 0.3015], ["Cl", "2b", 0, 0, 0.5], ["Cl", "8g", 0, 0.5, 0.0934]], "relaxed_in": "r²SCAN+U+rVV10 (U = 1.7 eV on Mn)", "starting_structure": "a calculated one from the Alexandria database"}, "ground_state": {"method": "r²SCAN+U+rVV10", "program": "our DFT code", "energy_above_hull_meV_per_atom": 8, "magnetic_order": "antiferromagnetic"}, "run_times": {"this_property": ["Our DFT code, r²SCAN+U+rVV10 single point with Bader charges (24 atoms, 64 k-points, spin-polarised): 51 s on 16 vCPUs (Intel Xeon)."]}}